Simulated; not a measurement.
{"formula": "La2TaON3", "space_group": "Immm", "property": "effective masses", "method": {"name": "r²SCAN without spin–orbit coupling or phonons, as the bare bands' conductivity masses, averaged over each edge's carriers at 300 K", "program": "The DFT code and BoltzTraP2 26.3.1"}, "notes": ["A carrier's mass is the harmonic mean over directions.", "The distance to the next band is the least at one k-point, among the states within 0.1 eV of the edge.", "Spin–orbit coupling on its heavy atoms can change the masses markedly.", "Values are capped at 50 mₑ. A heavier mass is only rough, and the interpolation's noise can make it far too light."], "caution": "Some of these results are doubtful; see the notes after them.", "structure": {"cell": {"a": 3.986, "b": 4.062, "c": 12.843}, "sites": [["La", "4i", 0, 0, 0.3508], ["Ta", "2a", 0, 0, 0], ["O", "2b", 0, 0.5, 0.5], ["N", "2d", 0.5, 0, 0.5], ["N", "4i", 0, 0, 0.1649]], "relaxed_in": "r²SCAN", "starting_structure": "a calculated one from the Alexandria database"}, "values": {"electron_mass_mₑ": 0.33, "electron_masses_by_direction_mₑ": {"along b": 0.19, "along a": 0.26, "along c": "over 50"}, "electron_density_of_states_mass_mₑ": 1.1, "effective_density_of_conduction_states_at_300_K_per_cm3": 2.9e+19, "conduction_bottom_at": "Γ", "distance_to_the_next_conduction_band_eV": 0.59, "hole_mass_mₑ": 0.83, "hole_masses_by_direction_mₑ": {"along c": 0.58, "along b": 0.62, "along a": 3.5}, "hole_density_of_states_mass_mₑ": 1.8, "effective_density_of_valence_states_at_300_K_per_cm3": 5.9e+19, "valence_top_at": "Γ", "distance_to_the_next_valence_band_eV": 0.01}, "ground_state": {"method": "r²SCAN", "program": "dft", "energy_above_hull_meV_per_atom": 88, "magnetic_order": "none"}, "notes_on_the_results": {"notes": ["Electrons, whose edge lies at Γ: 0.19 mₑ along b, 0.26 along a and 220 along c, with a harmonic mean of 0.33. Their density-of-states mass, with all bands and valleys, is 1.09 mₑ. At the edge's own wavevector, the next band lies 0.88 eV higher. Among the states within 0.1 eV of the edge, that vertical distance falls to about 0.59 eV.", "The gap of these bands, 0.67 eV, is well under HSE06's with spin–orbit coupling, 1.21, so a light band's mass is probably too light.", "The remaining notes are on the crystal's structure and ground state.", "The crystal lies 88 meV per atom above another structure of this formula, one from our own calculations in space group I4mm.", "At its size, the gap in r²SCAN is typically 20 to 40% too narrow, by our tests, and can be under half the real one."], "on_the_method": {"known_error": "These bands' gap is far from HSE06's, which our tests don't cover, and a light band's mass can then be off by a factor of two or more."}}, "run_times": {"this_property": ["r²SCAN single point with band energies, 4 runs (7 atoms, 240 k-points): from 12 s (bands at 1 k-point) to 21 s (bands at 253 k-points) on 4 vCPUs (Intel Xeon), summing to 68 s.", "r²SCAN single point with band energies, 2 runs (7 atoms, 240 k-points, bands at 320 k-points): 5 s each on 16 vCPUs (AMD EPYC).", "BoltzTraP2, band interpolation and Boltzmann transport (7 atoms, 3 bands, 596 irreducible k-points): 7 s on 4 vCPUs (AMD EPYC).", "Together these used 7.7 vCPU-minutes."]}}